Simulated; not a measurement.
{"formula": "BaIrGa3", "space_group": "P-1", "property": "Bader charges", "method": {"name": "r²SCAN, with Bader's analysis of the density", "program": "our DFT code", "known_error": "In our tests on over 100 crystals, our DFT code's and VASP's mean charges of an element differed by 0.01 e in the median, and by about 0.3 e at most, in perchlorates, where our DFT code's match a calculation with all the electrons."}, "notes": ["Sites are numbered by element in the order of the structure's list, and are given only where an element's atoms differ by 0.05 e or more.", "A Bader charge is not an oxidation state: in a salt it's usually smaller, and in an alloy it also counts how the atoms share the space.", "Our own script averages the atoms' charges, and gives any maximum of the density on a bond between two like atoms of a non-metal or metalloid to those atoms.", "Electrons between the atoms, as in an electride, count as an atom's unless the density has a maximum there.", "The values leave out spin–orbit coupling."], "caution": "The crystal's structure or ground state is in some doubt; see the notes after the results.", "structure": {"cell": {"a": 4.92, "b": 6.915, "c": 7.47, "alpha": 76.52, "beta": 77.75, "gamma": 89.2}, "sites": [["Ba", "2i", 0.3774, 0.1738, 0.2658], ["Ir", "2i", 0.0826, 0.6961, 0.2029], ["Ga", "1a", 0, 0, 0], ["Ga", "1c", 0, 0.5, 0], ["Ga", "2i", 0.1991, 0.5953, 0.5382], ["Ga", "2i", 0.4331, 0.3092, 0.7596]], "relaxed_in": "r²SCAN", "starting_structure": "a calculated one from the Alexandria database"}, "values": {"mean_charges_e": {"Ba": 1.26, "Ir": -1.42, "Ga": 0.06}, "charges_of_unlike_sites_e": {"Ga1": 0.16, "Ga2": 0.33, "Ga3": -0.2, "Ga4": 0.12}, "mean_basin_volumes_Å3": {"Ba": 29.8, "Ir": 28.2, "Ga": 20.9}}, "ground_state": {"method": "r²SCAN", "program": "our DFT code", "energy_above_hull_meV_per_atom": 45, "magnetic_order": "none"}, "notes_on_the_results": {"notes": ["The remaining notes are on the crystal's structure and ground state.", "Another structure of this formula, one from OQMD in space group Imma, lies 45 meV per atom below the crystal."]}, "run_times": {"this_property": ["Our DFT code, r²SCAN single point with Bader charges (10 atoms, 396 k-points): 51 s on 16 vCPUs (Intel Xeon)."]}}